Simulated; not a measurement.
{"formula": "LaAlS3", "space_group": "Pna2_1", "property": "electric field gradients and quadrupole couplings", "method": {"name": "r²SCAN", "program": "dft", "known_error": "In our tests on 74 crystals, 83 quadrupole couplings of various elements lay typically 10% from the measured ones, and within 25% four times in five, though small ones can be far off."}, "notes": ["The gradients are for atoms at rest. Vzz is the tensor's principal value of largest size. A coupling is the size of eQVzz/h, for the isotope's tabulated quadrupole moment Q (Stone, IAEA, INDC(NDS)-0833, 2021). A site's number counts its element's sites in the structure's order.", "The remaining notes are on the crystal's structure and ground state.", "The gap in r²SCAN is typically 20 to 30% too narrow, by our tests."], "caution": "Some of these results are doubtful; see the notes after them.", "values": {"sites": {"La1": {"Vzz_1e21_V_per_m2": 8.62, "asymmetry": 0.59, "isotope": "139La", "quadrupole_coupling_size_MHz": 42.9, "highest_NQR_line_MHz": 8.86}, "La2": {"Vzz_1e21_V_per_m2": -8.15, "asymmetry": 0.5, "isotope": "139La", "quadrupole_coupling_size_MHz": 40.6, "highest_NQR_line_MHz": 8.47}, "La3": {"Vzz_1e21_V_per_m2": -9.14, "asymmetry": 0.36, "isotope": "139La", "quadrupole_coupling_size_MHz": 45.5, "highest_NQR_line_MHz": 9.62}, "Al1": {"Vzz_1e21_V_per_m2": -1.84, "asymmetry": 0.88, "Vzz_axis": "at 22° to its shortest bond (to S)", "isotope": "27Al", "quadrupole_coupling_size_MHz": 6.53, "highest_NQR_line_MHz": 1.76}, "Al2": {"Vzz_1e21_V_per_m2": -1.25, "asymmetry": 0.47, "Vzz_axis": "at 25° to its shortest bond (to S)", "isotope": "27Al", "quadrupole_coupling_size_MHz": 4.44, "highest_NQR_line_MHz": 1.28}, "Al3": {"Vzz_1e21_V_per_m2": -1.98, "asymmetry": 0.65, "Vzz_axis": "towards a neighbouring S", "isotope": "27Al", "quadrupole_coupling_size_MHz": 7.03, "highest_NQR_line_MHz": 1.97}, "S1": {"Vzz_1e21_V_per_m2": 4.62, "asymmetry": 0.07, "isotope": "33S", "quadrupole_coupling_size_MHz": 7.76, "highest_NQR_line_MHz": 3.88}, "S2": {"Vzz_1e21_V_per_m2": 4.32, "asymmetry": 0.69, "isotope": "33S", "quadrupole_coupling_size_MHz": 7.26, "highest_NQR_line_MHz": 3.9}, "S3": {"Vzz_1e21_V_per_m2": -2.81, "asymmetry": 0.94, "isotope": "33S", "quadrupole_coupling_size_MHz": 4.71, "highest_NQR_line_MHz": 2.68}, "S4": {"Vzz_1e21_V_per_m2": 3.93, "asymmetry": 0.48, "isotope": "33S", "quadrupole_coupling_size_MHz": 6.59, "highest_NQR_line_MHz": 3.42}, "S5": {"Vzz_1e21_V_per_m2": 5.47, "asymmetry": 0.93, "isotope": "33S", "quadrupole_coupling_size_MHz": 9.17, "highest_NQR_line_MHz": 5.21}, "S6": {"Vzz_1e21_V_per_m2": -5.41, "asymmetry": 0.9, "isotope": "33S", "quadrupole_coupling_size_MHz": 9.08, "highest_NQR_line_MHz": 5.12}, "S7": {"Vzz_1e21_V_per_m2": 5.33, "asymmetry": 0.86, "isotope": "33S", "quadrupole_coupling_size_MHz": 8.94, "highest_NQR_line_MHz": 4.99}, "S8": {"Vzz_1e21_V_per_m2": 4.54, "asymmetry": 0.84, "isotope": "33S", "quadrupole_coupling_size_MHz": 7.62, "highest_NQR_line_MHz": 4.23}, "S9": {"Vzz_1e21_V_per_m2": 4.98, "asymmetry": 0.24, "isotope": "33S", "quadrupole_coupling_size_MHz": 8.36, "highest_NQR_line_MHz": 4.22}}}, "structure": {"cell": {"a": 10.437, "b": 21.994, "c": 6.107}, "sites": [["La", "4a", 0.0213, 0.2433, 0], ["La", "4a", 0.2, 0.558, 0.4882], ["La", "4a", 0.2451, 0.919, 0.4911], ["Al", "4a", 0.0226, 0.372, 0.5498], ["Al", "4a", 0.0267, 0.0959, 0.3813], ["Al", "4a", 0.2285, 0.2328, 0.5079], ["S", "4a", 0.0132, 0.3705, 0.19], ["S", "4a", 0.0296, 0.194, 0.5088], ["S", "4a", 0.0324, 0.1092, 0.0113], ["S", "4a", 0.0347, 0.462, 0.7171], ["S", "4a", 0.1449, 0.6749, 0.2213], ["S", "4a", 0.1677, 0.9421, 0.956], ["S", "4a", 0.1864, 0.3179, 0.7049], ["S", "4a", 0.2099, 0.0483, 0.4632], ["S", "4a", 0.2284, 0.7626, 0.6751]], "relaxed_in": "r²SCAN", "starting_structure": "a guess, made by putting other elements into another crystal's structure, and relaxing or resizing it with learned potentials"}, "ground_state": {"method": "r²SCAN", "program": "dft", "energy_above_hull_meV_per_atom": 2, "magnetic_order": "none"}, "notes_on_the_results": {"notes": ["By Löwdin's projections, Al1's p orbital along the axis of Vzz holds 0.57 electrons, and the two across it 0.53 each on average; Al2's p orbital along the axis of Vzz holds 0.57 electrons, and the two across it 0.53 each on average; Al3's p orbital along the axis of Vzz holds 0.59 electrons, and the two across it 0.52 each on average. These counts move charge from anions to cations, so they compare only between sites with like neighbours, and to about 0.03 electron. In our tests an imbalance of under 0.2 electron followed the gradient poorly.", "Where the asymmetry is near 1, Vzz's sign and axis say little."]}, "run_times": {"this_property": ["r²SCAN single point with electric field gradients (60 atoms, 30 k-points): 43 s on 16 vCPUs (AMD EPYC).", "r²SCAN single point (60 atoms, 30 k-points): 89 s on 16 vCPUs (AMD EPYC).", "Together these used 35 vCPU-minutes."]}}